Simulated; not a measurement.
{"formula": "Tl2PbPaCl8", "space_group": "Pmmm", "property": "magnetic ordering temperature, exchange couplings and magnons", "method": {"name": "r²SCAN+rVV10 fit to collinear orders' energies, with a classical Monte Carlo", "program": "The DFT code and UppASD 6.0.2", "known_error": "Our tests had too few crystals with such spins to give its error."}, "notes": ["The couplings are from the energies of collinear orders, with the relaxed crystal held. 14 runs were made, in cells of up to 24 atoms. The k-meshes have 24 to 36 points.", "The Curie–Weiss temperature is much rougher than an ordering temperature, and can have the wrong sign where couplings compete.", "With the same couplings, quantum spins S would have mean-field and Curie–Weiss temperatures (S + 1)/S times as large as these classical ones.", "The remaining notes are on the crystal's structure and ground state.", "Few compounds of Pa have been made, so a missing competing phase is likelier than usual.", "A partly filled 5f shell has several states in r²SCAN, and a calculation can end in one that is up to 0.1 eV per atom above the lowest, with another gap and another ranking of the magnetic orders.", "r²SCAN puts the filled 5f levels of protactinium too high and the empty ones too low, so the real gap may be much wider than r²SCAN's, as it was by 1.5 to 2 eV in our tests of three dioxides.", "With spin–orbit coupling a gap in r²SCAN+rVV10 is usually too narrow, so it needn't be nearer the real one than the gap without.", "r²SCAN+rVV10 can choose the wrong magnetic order, or give one to a crystal that really has none."], "caution": "Some of these results are doubtful; see the notes after them.", "values": {"neel_temperature_K": null}, "structure": {"cell": {"a": 4.849, "b": 7.487, "c": 9.674}, "sites": [["Tl", "2q", 0, 0, 0.2436], ["Pb", "1f", 0.5, 0.5, 0], ["Pa", "1h", 0.5, 0.5, 0.5], ["Cl", "2m", 0, 0.2681, 0], ["Cl", "2n", 0, 0.2944, 0.5], ["Cl", "4v", 0.5, 0.2816, 0.2738]], "relaxed_in": "r²SCAN+rVV10", "starting_structure": "a calculated one from the Alexandria database"}, "ground_state": {"method": "r²SCAN+rVV10", "program": "dft", "energy_above_hull_meV_per_atom": 62, "magnetic_order": "antiferromagnetic"}, "notes_on_the_results": {"notes": ["Because of the f moments of Pa, none of the figures below is given as a value.", "They are fitted to E = −Σ J e·e over pairs of unit vectors, so a positive J favours parallel spins. There are 4 couplings, out to 9.7 Å, which take in those of longer bonds. Of the couplings, 3 are too small to tell from none, and taken as none. The fit misses the energies by 0.01 meV per spin, where those energies span 4.3 meV per spin. The spins are Pa 1.0 μB, by the orders' net moments. Spin–orbit coupling is left out, and the functional describes the f moments of Pa badly, so what follows may be far from the truth.", "The chief couplings in meV, each with the first atom's number of such neighbours and how their spins lie: Pa–Pa −2.12 (2 at 4.85 Å, opposed).", "All of one atom's couplings add up to: Pa +4.24 meV. In such a sum each counts as positive where it favours this order. In the model, parallel spins lie 4.2 meV per spin above this order, with the structure held.", "In the model this order is stable against every small turn, so no spiral, canting or other order lies lower.", "In a classical Monte Carlo (UppASD) it orders at 0.53 K, against 16 K in mean field. Its couplings of over a twentieth of the strongest join the spins only into chains. The Monte Carlo's figure then rests on what little holds the order together, and on the shape of the sample that was simulated, so it isn't given as a value. Whether and where the real crystal orders would also depend on quantum fluctuations and on the anisotropy, which is left out. The Curie–Weiss temperature is −16 K for these classical spins.", "Magnons, by UppASD's linear spin-wave theory without anisotropy: their band is 8.5 meV wide, and long waves travel at 6.2 km/s in the fastest direction. The long waves' speed in the slowest direction couldn't be settled.", "The remaining notes are on the crystal's structure and ground state.", "The crystal's relaxation began in space group P2/m with 12 atoms in the primitive cell, and ended within 0.03 Å of the higher symmetry of space group Pmmm.", "The ground state's moments on protactinium are the spins alone, without the orbital moments that spin–orbit coupling brings. The real moments on protactinium, and their order, may be quite different, or they may vanish."]}, "run_times": {"this_property": ["r²SCAN+rVV10 single point, 14 runs (24 atoms, spin-polarised): from 15 s to 41 s (both of those: 36 k-points) on 16 vCPUs (Intel Xeon), summing to 6.0 min.", "UppASD, classical Heisenberg Monte Carlo temperature scan with the model's ground state and spin waves (2 spins and 2 couplings per cell, supercells of some thousands of spins): 20 s on 16 vCPUs (AMD EPYC).", "Together these used 1.7 vCPU-hours."]}}